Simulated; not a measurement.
{"material": "amorphous SiO₂/largely crystalline HfO₂ with an oxide layer of 75% Lu and 25% Sr", "family": "dipole layers between amorphous silica and largely crystalline hafnia", "design": {"dopant": "Lu", "codopant": "Sr", "share": 25}, "added_cations_1e14_per_cm2": {"Lu": 5.44, "Sr": 1.81}, "method": "Learned potentials made this structure. NEP89 quenched the two films, and PET-MAD relaxed them, and then, with every mass set to 25 u, melted the middle of the stack at 5000 K, held it at 3200 K for 4.5 ps, cooled it to 1400 K in 9 ps and then to 100 K, and relaxed it. r²SCAN at 500 eV (PAW, Γ point, dipole correction) then relaxed it for up to 12 steps, towards 0.12 eV/Å. Atoms tagged 0 stayed where the potentials put them, and those tagged 2 moved as one body. The undoped stacks' and crystalline oxides' values were calculated beforehand in the DFT code, with the same PAW files. A threshold shift is the vacuum step of a blank, which is the same stack with a layer of HfO₂, less this stack's.", "check_against_measurements": "This method missed its check: for six elements, differences between mean shifts were 0.32 V off, where 0.25 was allowed and predicting no change gives 0.44. That supports a large change's direction, and not its size. The other quantities are unchecked. No measured shift was compared for Lu. Measured with Sr alone, in other stacks: the most negative of five caps of unknown dose (Kirsch et al., Applied Physics Letters, 2008), whose shifts were 0.25 to 0.6 V in size (Sivasubramani et al., VLSI Symposium 2007).", "limits": "There is no silicon channel, gate metal or fixed charge, and the layer was put at the interface by hand. The potentials have no explicit long-range electrostatics. PET-MAD's energies favour large dipoles more than r²SCAN's do, so it probably exaggerates differences between layers. The slab's free faces can set its gap. The melt's height is fixed by an assumed volume for each oxide, which the added thickness mostly repeats.", "note": "This is one small glass. Its step scatters from glass to glass by 0.6 to 1.2 V, depending on the layer, so only the mean of many is a prediction. A state's shares are as the DFT code divides it among the atoms, and another division would give other shares.", "zero_of_the_shifts": "The blank only adds HfO₂ to HfO₂, which should shift nothing, yet its vacuum step lies 0.26 ± 0.05 V from that of the stack with no layer, for an unknown cause. So the zero of these shifts is unsure by about that much, and those from the blank were mostly more negative than the measured ones.", "threshold_shift_of_all_cells_V": {"mean": -0.418, "standard_error": 0.079, "cells": 126, "mean_from_the_stack_with_no_layer": -0.154}, "r2SCAN": {"vacuum_step_hafnia_less_silica_eV": -1.905, "slab_gap_eV": 3.668, "highest_filled_state_shares": {"O": 0.94, "Si": 0.04, "Hf": 0.0, "Lu": 0.0, "Sr": 0.02}, "lowest_empty_state_shares": {"O": 0.39, "Si": 0.0, "Hf": 0.61, "Lu": 0.0, "Sr": 0.0}, "threshold_shift_V": 0.491, "largest_force_left_eV_per_angstrom": 0.118, "dopants": {"Lu": {"effective_coordination_number": 4.84, "oxygen_bond_angstrom": 2.186, "share_of_its_oxygens_on_Si": 0.61, "share_of_its_oxygens_on_Hf": 0.52}, "Sr": {"effective_coordination_number": 5.02, "oxygen_bond_angstrom": 2.5, "share_of_its_oxygens_on_Si": 0.45, "share_of_its_oxygens_on_Hf": 0.55}}, "Si_O_Si_bridges": 39, "oxygens_on_one_Si": 18, "O_O_bonds": 0}, "structure_from_the_learned_potentials": {"cell_angstrom": [10.5, 10.5, 29.0], "elements": "O O O O O Si Si O Si Si Si O Si Si O O O Si O Si Si O O Si Si Si O O O O O Si O O O O O O O O Si O O O Si O O O O O O O O Si O O O Si Si O Si Si Si O Si O Si O O O O O Hf O O O Hf O Hf O O O O O O O Hf O O O Hf Hf O O O O Hf O O O O O O Hf Hf O Hf O Hf O O Hf O O Hf Hf O O Hf O Hf O Hf O Hf O Hf O O Hf O Hf O O Hf O O O O O O O Hf Hf Lu Lu O O O O O O O O Sr Lu Lu O O Sr Lu O Lu", "tags": "1010110000001111001011010011000100110011101000010101110010110100101101102112222212121122122122212121111111122221112221122112111222121212212112111111111111111111111", "positions_angstrom": [[0.692, 7.561, 11.314], [6.463, 9.793, 5.279], [5.291, 4.387, 17.78], [7.145, 3.904, 5.66], [8.391, 3.2, 12.846], [9.427, 0.67, 9.113], [5.062, 9.721, 6.117], [4.737, 3.018, 6.203], [2.286, 0.317, 6.197], [1.471, 7.931, 7.466], [6.609, 5.971, 8.552], [3.157, 4.156, 7.933], [1.985, 7.261, 10.333], [1.641, 5.508, 17.258], [1.407, 8.047, 9.054], [4.817, 10.324, 13.022], [5.326, 6.929, 8.178], [5.747, 4.28, 6.395], [9.136, 1.945, 15.034], [3.699, 2.698, 7.393], [10.0, 8.772, 11.304], [4.966, 3.622, 10.855], [3.79, 0.089, 5.561], [3.46, 0.67, 12.561], [8.681, 3.822, 6.228], [6.807, 9.943, 8.546], [9.985, 9.968, 10.153], [10.15, 9.052, 12.914], [4.597, 8.189, 6.007], [6.177, 4.528, 7.946], [0.676, 4.201, 8.572], [4.119, 2.497, 10.167], [8.748, 3.639, 7.848], [8.982, 10.395, 5.34], [10.468, 4.873, 12.813], [6.776, 6.105, 10.134], [1.889, 9.407, 6.908], [8.011, 6.479, 7.831], [9.921, 2.078, 9.733], [7.795, 0.661, 9.06], [2.145, 4.287, 9.205], [4.516, 2.015, 8.612], [2.226, 10.193, 12.35], [9.978, 0.842, 7.556], [9.97, 1.032, 5.94], [5.452, 10.163, 7.656], [8.366, 7.775, 5.517], [2.524, 3.025, 10.139], [2.732, 6.909, 7.213], [8.625, 7.936, 11.034], [0.962, 0.732, 5.332], [3.099, 1.603, 13.884], [3.997, 1.109, 11.069], [10.028, 1.321, 16.201], [9.45, 2.54, 5.581], [2.49, 1.681, 7.07], [8.018, 5.733, 12.341], [7.912, 9.303, 5.858], [7.435, 6.904, 11.38], [6.346, 9.172, 9.844], [9.066, 6.73, 6.572], [9.084, 4.488, 12.11], [4.341, 6.862, 6.868], [4.889, 5.607, 5.963], [7.877, 2.726, 14.318], [9.337, 5.275, 5.89], [9.752, 3.584, 9.145], [4.137, 2.237, 19.944], [0.046, 7.358, 6.902], [2.243, 5.654, 10.092], [9.227, 4.378, 10.47], [7.828, 9.237, 7.492], [9.624, 9.464, 22.181], [9.453, 2.578, 20.038], [1.267, 1.58, 19.308], [0.237, 0.714, 21.902], [6.955, 7.713, 23.272], [5.804, 2.464, 23.711], [4.364, 2.462, 22.192], [2.996, 9.455, 23.654], [9.066, 9.534, 19.855], [0.552, 5.964, 23.717], [7.535, 4.104, 15.238], [5.804, 5.967, 23.711], [4.341, 4.196, 14.221], [6.523, 0.522, 18.592], [6.956, 4.214, 23.277], [2.995, 5.958, 23.665], [9.158, 4.217, 17.912], [0.237, 4.212, 21.905], [9.621, 2.464, 22.184], [2.91, 7.749, 19.542], [2.959, 0.712, 21.706], [5.484, 4.212, 21.895], [2.996, 2.454, 23.67], [6.217, 7.613, 12.203], [9.623, 5.964, 22.18], [1.734, 9.355, 18.959], [0.552, 2.461, 23.721], [9.022, 6.832, 14.825], [6.97, 2.75, 19.364], [4.14, 7.759, 17.79], [6.619, 1.768, 14.367], [3.287, 7.368, 15.231], [0.31, 2.935, 18.358], [6.588, 8.164, 18.774], [8.847, 5.743, 16.415], [5.486, 7.71, 21.886], [4.367, 5.96, 22.191], [2.962, 7.7, 21.706], [8.243, 2.468, 23.649], [8.354, 7.601, 19.557], [5.134, 6.576, 14.972], [4.165, 6.188, 19.962], [1.704, 7.709, 23.291], [1.702, 4.209, 23.297], [8.212, 4.214, 21.692], [5.994, 9.652, 16.118], [5.592, 4.685, 15.684], [8.212, 0.718, 21.692], [6.953, 0.714, 23.275], [6.984, 5.904, 19.743], [2.851, 0.564, 19.592], [8.243, 9.464, 23.642], [5.53, 6.29, 18.464], [4.005, 0.596, 17.891], [8.258, 0.928, 19.474], [2.96, 4.202, 21.713], [0.553, 9.462, 23.718], [4.369, 9.46, 22.183], [0.394, 5.371, 16.235], [1.704, 0.71, 23.293], [1.749, 4.258, 18.268], [0.24, 7.714, 21.897], [8.19, 4.323, 19.658], [5.804, 9.464, 23.705], [8.244, 5.968, 23.644], [4.154, 9.368, 20.011], [8.214, 7.712, 21.69], [6.873, 6.129, 16.804], [0.827, 2.323, 16.422], [5.482, 0.714, 21.89], [5.234, 2.346, 18.342], [5.327, 9.499, 17.931], [2.827, 3.259, 15.265], [4.926, 9.076, 11.259], [9.232, 7.392, 17.707], [9.324, 1.309, 17.702], [1.185, 7.925, 15.473], [9.487, 5.968, 20.105], [3.333, 9.375, 15.126], [2.958, 5.443, 16.278], [1.597, 6.867, 18.167], [2.543, 6.786, 13.547], [7.006, 8.074, 14.573], [0.448, 8.627, 17.338], [4.958, 0.664, 15.031], [4.558, 2.57, 16.289], [0.071, 10.336, 15.912], [4.322, 5.501, 12.112], [1.362, 9.761, 14.223], [3.404, 7.743, 10.87], [0.346, 6.759, 13.632]]}, "structure_after_r2SCAN": {"cell_angstrom": [10.5, 10.5, 29.0], "elements": "O O O O O Si Si O Si Si Si O Si Si O O O Si O Si Si O O Si Si Si O O O O O Si O O O O O O O O Si O O O Si O O O O O O O O Si O O O Si Si O Si Si Si O Si O Si O O O O O Hf O O O Hf O Hf O O O O O O O Hf O O O Hf Hf O O O O Hf O O O O O O Hf Hf O Hf O Hf O O Hf O O Hf Hf O O Hf O Hf O Hf O Hf O Hf O O Hf O Hf O O Hf O O O O O O O Hf Hf Lu Lu O O O O O O O O Sr Lu Lu O O Sr Lu O Lu", "tags": "1010110000001111001011010011000100110011101000010101110010110100101101102112222212121122122122212121111111122221112221122112111222121212212112111111111111111111111", "positions_angstrom": [[0.683, 7.567, 11.281], [6.463, 9.793, 5.279], [5.446, 4.478, 17.604], [7.145, 3.904, 5.66], [8.325, 3.245, 12.688], [9.409, 0.705, 9.096], [5.062, 9.721, 6.117], [4.737, 3.018, 6.203], [2.286, 0.317, 6.197], [1.471, 7.931, 7.466], [6.609, 5.971, 8.552], [3.157, 4.156, 7.933], [1.985, 7.269, 10.307], [1.643, 5.636, 17.076], [1.402, 8.076, 9.048], [4.935, 10.469, 12.982], [5.326, 6.929, 8.178], [5.747, 4.28, 6.395], [9.114, 1.994, 14.829], [3.699, 2.698, 7.393], [10.024, 8.823, 11.248], [5.02, 3.73, 10.746], [3.79, 0.089, 5.561], [3.545, 0.722, 12.476], [8.681, 3.822, 6.228], [6.807, 9.943, 8.546], [10.004, 9.998, 10.093], [10.231, 9.176, 12.825], [4.597, 8.189, 6.007], [6.177, 4.528, 7.946], [0.676, 4.201, 8.572], [4.165, 2.578, 10.132], [8.748, 3.639, 7.848], [8.982, 10.395, 5.34], [10.432, 4.896, 12.805], [6.784, 6.134, 10.127], [1.889, 9.407, 6.908], [8.011, 6.479, 7.831], [9.891, 2.108, 9.742], [7.777, 0.681, 9.046], [2.144, 4.294, 9.199], [4.516, 2.015, 8.612], [2.446, 10.104, 12.187], [9.978, 0.842, 7.556], [9.97, 1.032, 5.94], [5.452, 10.163, 7.656], [8.366, 7.775, 5.517], [2.553, 3.059, 10.155], [2.732, 6.909, 7.213], [8.634, 8.004, 11.027], [0.962, 0.732, 5.332], [3.006, 1.612, 13.769], [4.094, 1.202, 11.027], [10.042, 1.444, 16.0], [9.45, 2.54, 5.581], [2.49, 1.681, 7.07], [8.017, 5.806, 12.308], [7.912, 9.303, 5.858], [7.435, 6.975, 11.343], [6.349, 9.173, 9.844], [9.066, 6.73, 6.572], [9.064, 4.554, 12.045], [4.341, 6.862, 6.868], [4.889, 5.607, 5.963], [7.863, 2.833, 14.187], [9.337, 5.275, 5.89], [9.748, 3.607, 9.134], [4.166, 2.361, 19.716], [0.046, 7.358, 6.902], [2.215, 5.664, 10.078], [9.231, 4.464, 10.416], [7.828, 9.237, 7.492], [9.654, 9.606, 21.936], [9.486, 2.72, 19.805], [1.302, 1.705, 19.035], [0.266, 0.856, 21.657], [6.985, 7.856, 23.027], [5.834, 2.606, 23.466], [4.394, 2.604, 21.947], [3.026, 9.598, 23.409], [9.108, 9.661, 19.617], [0.582, 6.106, 23.472], [7.608, 4.25, 15.064], [5.834, 6.109, 23.466], [4.351, 4.249, 14.018], [6.553, 0.649, 18.376], [6.986, 4.357, 23.032], [3.024, 6.101, 23.42], [9.141, 4.334, 17.678], [0.267, 4.354, 21.66], [9.651, 2.606, 21.939], [2.947, 7.874, 19.304], [2.988, 0.854, 21.461], [5.514, 4.354, 21.651], [3.025, 2.596, 23.425], [6.201, 7.672, 12.148], [9.652, 6.106, 21.935], [1.772, 9.488, 18.761], [0.582, 2.603, 23.476], [9.03, 6.998, 14.659], [6.997, 2.841, 19.214], [4.164, 7.874, 17.548], [6.538, 1.987, 14.37], [3.311, 7.445, 15.106], [0.304, 3.079, 18.148], [6.613, 8.276, 18.563], [8.85, 5.867, 16.203], [5.515, 7.852, 21.641], [4.397, 6.102, 21.946], [2.992, 7.842, 21.461], [8.273, 2.61, 23.404], [8.383, 7.728, 19.325], [5.128, 6.623, 14.796], [4.202, 6.326, 19.732], [1.734, 7.851, 23.046], [1.732, 4.351, 23.052], [8.242, 4.356, 21.447], [6.05, 9.782, 15.965], [5.613, 4.73, 15.478], [8.242, 0.86, 21.447], [6.982, 0.857, 23.03], [7.004, 6.043, 19.526], [2.874, 0.692, 19.343], [8.273, 9.607, 23.397], [5.566, 6.41, 18.226], [4.041, 0.721, 17.636], [8.283, 1.06, 19.253], [2.989, 4.344, 21.468], [0.583, 9.604, 23.474], [4.399, 9.602, 21.938], [0.424, 5.51, 16.016], [1.734, 0.852, 23.048], [1.703, 4.426, 18.132], [0.27, 7.857, 21.652], [8.176, 4.449, 19.422], [5.834, 9.606, 23.46], [8.274, 6.11, 23.399], [4.195, 9.504, 19.77], [8.244, 7.854, 21.445], [6.886, 6.279, 16.568], [0.797, 2.494, 16.202], [5.512, 0.856, 21.645], [5.277, 2.456, 18.146], [5.361, 9.614, 17.757], [2.781, 3.412, 15.042], [4.876, 9.137, 11.226], [9.249, 7.52, 17.491], [9.327, 1.43, 17.486], [1.219, 8.069, 15.307], [9.507, 6.088, 19.864], [3.398, 9.451, 14.991], [2.99, 5.537, 16.147], [1.611, 7.015, 17.954], [2.557, 6.794, 13.451], [6.986, 8.182, 14.45], [0.455, 8.774, 17.154], [4.912, 0.774, 14.988], [4.476, 2.762, 16.145], [0.133, 10.477, 15.733], [4.409, 5.607, 11.986], [1.451, 9.887, 14.06], [3.426, 7.728, 10.796], [0.373, 6.824, 13.545]]}, "run_times": ["melt and quench of 2 cells with the learned potential PET-MAD, 64 runs (163 atoms): 2,035 to 5,457 s each on 4 vCPUs (AMD EPYC, Intel Xeon).", "r²SCAN relaxation, 127 runs (163 atoms): 138 to 1,285 s each on 16 vCPUs (AMD EPYC, Intel Xeon).", "HSE06 single point, 4 runs (163 atoms): 678 to 1,212 s each on 16 vCPUs (Intel Xeon)."]}